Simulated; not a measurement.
{"material": "amorphous SiO₂/largely crystalline HfO₂ with an oxide layer of 75% Tb and 25% Y", "family": "dipole layers between amorphous silica and largely crystalline hafnia", "design": {"dopant": "Tb", "codopant": "Y", "share": 25}, "added_cations_1e14_per_cm2": {"Tb": 5.44, "Y": 1.81}, "method": "Learned potentials made this structure. NEP89 quenched the two films, and PET-MAD relaxed them, and then, with every mass set to 25 u, melted the middle of the stack at 5000 K, held it at 3200 K for 4.5 ps, cooled it to 1400 K in 9 ps and then to 100 K, and relaxed it. r²SCAN in our DFT code at 500 eV (PAW, Γ point, dipole correction) then relaxed it for up to 12 steps, towards 0.12 eV/Å. Atoms tagged 0 stayed where the potentials put them, and those tagged 2 moved as one body. The undoped stacks' and crystalline oxides' values were calculated beforehand in our DFT code, with the same PAW files. A threshold shift is the vacuum step of a blank, which is the same stack with a layer of HfO₂, less this stack's. The learned potential is poor for open 4f shells, so it melted Y in place of Tb, and only the DFT relaxation tells the two apart. There Tb is trivalent, with its 4f electrons held in the core, so their levels are left out of the gap.", "check_against_measurements": "This method missed its check: for six elements, differences between mean shifts were 0.32 V off, where 0.25 was allowed and predicting no change gives 0.44. That supports a large change's direction, and not its size. The other quantities are unchecked. No measured shift was compared for Tb. Measured with Y alone, in other stacks: −0.14 V for 0.1 nm of its oxide, and −0.22 V for 0.7 nm (Zheng et al., IEEE Transactions on Electron Devices, 2022).", "limits": "There is no silicon channel, gate metal or fixed charge, and the layer was put at the interface by hand. The potentials have no explicit long-range electrostatics. PET-MAD's energies favour large dipoles more than r²SCAN's do, so it probably exaggerates differences between layers. The slab's free faces can set its gap. The melt's height is fixed by an assumed volume for each oxide, which the added thickness mostly repeats.", "note": "This is one small glass. Its step scatters from glass to glass by 0.6 to 1.2 V, depending on the layer, so only the mean of many is a prediction. A state's shares are as our DFT code divides it among the atoms, and another division would give other shares.", "caution": "Some of these results are doubtful; see the notes after them.", "zero_of_the_shifts": "The blank only adds HfO₂ to HfO₂, which should shift nothing, yet its vacuum step lies 0.26 ± 0.05 V from that of the stack with no layer, for an unknown cause. So the zero of these shifts is unsure by about that much, and those from the blank were mostly more negative than the measured ones.", "threshold_shift_of_all_cells_V": {"mean": -0.45, "standard_error": 0.07, "cells": 126, "mean_from_the_stack_with_no_layer": -0.193}, "r2SCAN": {"vacuum_step_hafnia_less_silica_eV": -1.722, "slab_gap_eV": 3.925, "highest_filled_state_shares": {"Si": 0.04, "O": 0.95, "Hf": 0.0, "Tb": 0.01, "Y": 0.0}, "lowest_empty_state_shares": {"Si": 0.0, "O": 0.41, "Hf": 0.59, "Tb": 0.0, "Y": 0.0}, "threshold_shift_V": 0.349, "largest_force_left_eV_per_angstrom": 0.565, "dopants": {"Tb": {"effective_coordination_number": 5.18, "oxygen_bond_angstrom": 2.278, "share_of_its_oxygens_on_Si": 0.67, "share_of_its_oxygens_on_Hf": 0.37}, "Y": {"effective_coordination_number": 5.38, "oxygen_bond_angstrom": 2.259, "share_of_its_oxygens_on_Si": 0.92, "share_of_its_oxygens_on_Hf": 0.17}}, "Si_O_Si_bridges": 39, "oxygens_on_one_Si": 19, "O_O_bonds": 0}, "structure_from_the_learned_potentials": {"cell_angstrom": [10.5, 10.5, 29.0], "elements": "Si Si Si O Si O Si O O O O Si Si Si Si O O Si O Si Si O O Si O Si O O Si O O Si O Si O Si Si O Si Si Si O O O O O O O O Si O O O O Si O O O O O O O O O O O O O O O O O O Hf Hf O O O O O O O O O Hf O O O O O O O O Hf O O O Hf O Hf O O Hf O Hf Hf Hf O O O Hf O O Hf Hf O O Hf O O Hf Hf O O O Hf Hf O O Hf Hf O Hf O O O O Hf Hf O O Hf O O Tb O Tb Tb O Tb O Tb O Y Tb O O O O O O O Y O", "tags": "10111100011101110101110110100110100001000111000001010100100100000101011121111211211122212221211122121122112222222211222211212111121121211212122111111111111111111111", "positions_angstrom": [[1.819, 7.618, 14.455], [4.583, 10.281, 6.076], [7.19, 7.223, 10.75], [3.902, 2.203, 11.577], [0.611, 8.611, 11.944], [8.628, 6.74, 10.141], [7.96, 3.932, 8.461], [3.571, 0.845, 5.318], [2.392, 4.998, 7.58], [10.184, 3.714, 14.139], [6.002, 6.839, 9.666], [7.1, 4.642, 15.428], [2.43, 1.911, 5.835], [6.238, 9.917, 11.754], [4.775, 2.969, 10.438], [4.703, 9.308, 11.81], [4.439, 0.126, 7.678], [9.426, 2.717, 15.123], [9.932, 1.533, 7.334], [9.92, 7.264, 9.353], [2.879, 1.909, 12.786], [7.188, 8.811, 11.016], [4.771, 2.489, 8.856], [3.384, 9.47, 12.685], [8.383, 3.767, 10.002], [3.667, 1.329, 8.48], [2.94, 6.567, 9.786], [2.744, 3.464, 5.406], [8.448, 7.494, 6.632], [10.295, 9.887, 12.502], [6.409, 0.755, 10.894], [3.612, 7.319, 6.363], [6.619, 10.184, 13.305], [7.721, 10.218, 5.894], [0.664, 5.128, 5.714], [2.115, 6.365, 8.411], [6.062, 6.389, 8.101], [0.801, 7.437, 13.057], [2.249, 4.91, 5.955], [8.604, 1.15, 8.188], [9.87, 1.815, 5.73], [4.137, 4.472, 10.405], [2.761, 0.784, 9.683], [9.211, 0.968, 9.713], [9.361, 3.34, 5.393], [0.924, 1.578, 5.265], [7.606, 2.42, 8.003], [9.434, 7.773, 7.91], [8.337, 8.736, 5.592], [2.901, 5.418, 10.939], [4.711, 6.505, 7.241], [6.14, 3.336, 11.215], [7.852, 10.403, 7.507], [2.091, 9.311, 11.652], [9.651, 4.77, 6.136], [9.295, 4.494, 7.709], [0.592, 6.257, 8.957], [6.132, 10.405, 5.549], [3.072, 6.178, 5.306], [7.797, 6.079, 15.179], [4.128, 8.732, 5.776], [7.008, 7.414, 7.326], [8.808, 6.131, 5.802], [6.715, 4.896, 8.091], [2.352, 7.602, 7.372], [3.266, 0.439, 13.417], [8.712, 0.802, 5.151], [3.148, 8.379, 13.859], [2.51, 1.845, 7.462], [1.524, 4.675, 11.229], [6.934, 6.465, 12.122], [0.101, 8.373, 10.407], [8.639, 1.682, 23.776], [3.094, 6.951, 19.695], [8.621, 10.286, 19.702], [4.491, 8.664, 20.21], [2.033, 8.713, 19.68], [8.609, 3.433, 21.821], [3.043, 3.073, 13.947], [9.816, 10.447, 18.122], [0.954, 8.668, 23.849], [4.509, 10.296, 18.218], [7.27, 8.651, 19.826], [1.754, 3.492, 17.99], [4.763, 5.171, 22.306], [8.642, 8.675, 23.785], [8.606, 10.422, 21.829], [1.973, 5.122, 20.002], [5.883, 3.424, 22.009], [3.393, 1.675, 23.788], [8.612, 6.933, 21.82], [4.478, 1.692, 20.09], [0.639, 6.927, 22.02], [3.068, 3.382, 19.682], [4.366, 3.441, 18.061], [9.834, 5.308, 20.091], [3.394, 8.666, 23.776], [7.353, 6.924, 23.402], [1.855, 1.72, 19.885], [10.019, 5.179, 22.307], [7.08, 0.359, 18.559], [7.074, 6.841, 18.07], [7.347, 3.428, 23.402], [3.36, 6.904, 21.828], [8.478, 6.991, 19.667], [3.041, 10.46, 19.634], [10.019, 8.674, 22.319], [3.353, 10.428, 21.831], [3.354, 3.415, 21.822], [3.392, 5.162, 23.782], [10.019, 1.676, 22.314], [0.952, 1.677, 23.844], [0.949, 5.176, 23.84], [7.35, 10.426, 23.41], [5.729, 8.639, 18.505], [1.346, 1.831, 12.279], [0.631, 3.426, 22.023], [2.104, 10.422, 23.419], [6.203, 8.672, 23.833], [0.632, 10.424, 22.036], [8.52, 3.578, 19.733], [5.819, 5.142, 18.623], [6.198, 5.175, 23.831], [9.518, 1.697, 20.072], [8.639, 5.183, 23.773], [0.67, 5.136, 18.482], [5.581, 1.61, 18.294], [6.453, 8.825, 16.552], [7.32, 5.288, 19.989], [2.102, 6.918, 23.413], [8.072, 7.597, 16.386], [1.792, 6.725, 18.049], [4.762, 1.676, 22.312], [9.788, 8.606, 20.144], [6.2, 1.681, 23.835], [9.759, 3.562, 18.196], [6.839, 3.156, 18.789], [4.77, 8.67, 22.309], [0.486, 1.7, 18.216], [5.878, 10.425, 22.025], [1.865, 0.224, 17.88], [2.103, 3.422, 23.41], [5.885, 6.92, 22.011], [4.491, 5.078, 20.167], [1.425, 4.693, 13.38], [1.098, 8.667, 15.484], [6.983, 0.138, 15.267], [4.392, 3.398, 15.773], [5.972, 4.79, 16.6], [7.96, 2.143, 11.263], [8.701, 1.454, 14.321], [0.873, 0.642, 10.535], [4.592, 6.906, 18.329], [5.475, 5.077, 12.393], [0.778, 8.719, 17.854], [3.44, 5.867, 12.409], [2.0, 6.122, 14.955], [5.54, 1.667, 16.241], [8.815, 9.244, 15.491], [10.461, 1.844, 16.096], [8.193, 3.52, 15.849], [9.57, 7.072, 17.801], [10.388, 10.427, 14.656], [6.068, 4.097, 14.274]]}, "structure_after_r2SCAN": {"cell_angstrom": [10.5, 10.5, 29.0], "elements": "Si Si Si O Si O Si O O O O Si Si Si Si O O Si O Si Si O O Si O Si O O Si O O Si O Si O Si Si O Si Si Si O O O O O O O O Si O O O O Si O O O O O O O O O O O O O O O O O O Hf Hf O O O O O O O O O Hf O O O O O O O O Hf O O O Hf O Hf O O Hf O Hf Hf Hf O O O Hf O O Hf Hf O O Hf O O Hf Hf O O O Hf Hf O O Hf Hf O Hf O O O O Hf Hf O O Hf O O Tb O Tb Tb O Tb O Tb O Y Tb O O O O O O O Y O", "tags": "10111100011101110101110110100110100001000111000001010100100100000101011121111211211122212221211122121122112222222211222211212111121121211212122111111111111111111111", "positions_angstrom": [[1.838, 7.77, 14.314], [4.583, 10.281, 6.076], [7.223, 7.649, 10.678], [3.813, 2.24, 11.602], [0.641, 8.656, 11.821], [8.698, 7.084, 10.254], [7.96, 3.932, 8.461], [3.571, 0.845, 5.318], [2.392, 4.998, 7.58], [9.838, 4.28, 13.49], [6.092, 6.841, 9.696], [7.046, 5.142, 14.916], [2.43, 1.911, 5.835], [6.071, 10.27, 11.445], [4.949, 2.75, 10.512], [4.667, 9.515, 11.786], [4.439, 0.126, 7.678], [9.264, 3.192, 14.475], [9.932, 1.533, 7.334], [9.987, 7.362, 9.335], [2.739, 1.988, 12.764], [7.009, 9.263, 10.543], [4.771, 2.489, 8.856], [3.372, 9.631, 12.703], [8.351, 3.81, 10.012], [3.667, 1.329, 8.48], [3.007, 6.463, 9.746], [2.744, 3.464, 5.406], [8.448, 7.494, 6.632], [10.138, 9.815, 12.285], [5.945, 1.136, 10.558], [3.612, 7.319, 6.363], [6.756, 10.755, 12.838], [7.721, 10.218, 5.894], [0.664, 5.128, 5.714], [2.115, 6.365, 8.411], [6.062, 6.389, 8.101], [0.901, 7.426, 12.854], [2.249, 4.91, 5.955], [8.604, 1.15, 8.188], [9.87, 1.815, 5.73], [4.283, 4.346, 10.275], [2.769, 0.762, 9.673], [9.127, 0.964, 9.723], [9.361, 3.34, 5.393], [0.924, 1.578, 5.265], [7.606, 2.42, 8.003], [9.434, 7.773, 7.91], [8.337, 8.736, 5.592], [2.993, 5.188, 10.777], [4.711, 6.505, 7.241], [6.178, 3.421, 11.386], [7.852, 10.403, 7.507], [2.074, 9.466, 11.702], [9.651, 4.77, 6.136], [9.295, 4.494, 7.709], [0.596, 6.267, 8.995], [6.132, 10.405, 5.549], [3.072, 6.178, 5.306], [7.911, 6.492, 14.772], [4.128, 8.732, 5.776], [7.008, 7.414, 7.326], [8.808, 6.131, 5.802], [6.715, 4.896, 8.091], [2.352, 7.602, 7.372], [3.212, 0.561, 13.481], [8.712, 0.802, 5.151], [3.242, 8.43, 13.776], [2.51, 1.845, 7.462], [1.618, 4.43, 10.996], [6.92, 7.167, 12.155], [0.331, 8.504, 10.21], [8.334, 2.416, 23.116], [2.832, 7.653, 19.04], [8.296, 11.043, 19.02], [4.23, 9.373, 19.53], [1.765, 9.424, 19.094], [8.304, 4.167, 21.161], [2.664, 3.236, 13.809], [9.544, 11.216, 17.525], [0.649, 9.402, 23.189], [4.26, 11.008, 17.548], [6.978, 9.409, 19.122], [1.477, 4.193, 17.379], [4.458, 5.904, 21.646], [8.337, 9.408, 23.125], [8.301, 11.156, 21.169], [1.683, 5.831, 19.366], [5.578, 4.158, 21.349], [3.088, 2.409, 23.128], [8.307, 7.666, 21.16], [4.185, 2.407, 19.421], [0.334, 7.661, 21.36], [2.79, 4.104, 19.025], [4.108, 4.211, 17.415], [9.554, 6.025, 19.453], [3.09, 9.4, 23.116], [7.048, 7.658, 22.742], [1.582, 2.414, 19.241], [9.714, 5.912, 21.647], [6.85, 1.083, 17.696], [6.815, 7.564, 17.448], [7.042, 4.162, 22.742], [3.055, 7.638, 21.168], [8.193, 7.712, 19.034], [2.785, 11.164, 18.967], [9.714, 9.407, 21.659], [3.048, 11.161, 21.171], [3.049, 4.149, 21.162], [3.088, 5.895, 23.122], [9.714, 2.41, 21.654], [0.647, 2.41, 23.184], [0.644, 5.91, 23.18], [7.045, 11.16, 22.75], [5.456, 9.334, 17.789], [1.203, 1.648, 12.292], [0.326, 4.16, 21.363], [1.799, 11.156, 22.759], [5.898, 9.405, 23.173], [0.327, 11.157, 21.376], [8.257, 4.295, 19.085], [5.567, 5.852, 18.02], [5.893, 5.909, 23.171], [9.227, 2.435, 19.446], [8.334, 5.916, 23.112], [0.391, 5.854, 17.835], [5.303, 2.342, 17.599], [6.26, 9.454, 15.847], [7.046, 6.009, 19.369], [1.797, 7.652, 22.752], [7.884, 8.178, 15.775], [1.531, 7.447, 17.455], [4.457, 2.409, 21.652], [9.487, 9.357, 19.463], [5.895, 2.415, 23.175], [9.476, 4.275, 17.527], [6.544, 3.816, 18.28], [4.466, 9.404, 21.649], [0.246, 2.414, 17.602], [5.573, 11.159, 21.365], [1.587, 0.885, 17.236], [1.798, 4.156, 22.75], [5.58, 7.654, 21.351], [4.191, 5.814, 19.529], [1.286, 4.991, 13.084], [1.012, 8.968, 15.041], [6.911, 0.855, 14.902], [4.159, 4.291, 15.131], [5.972, 5.389, 16.105], [7.92, 2.164, 11.337], [8.706, 1.89, 13.61], [0.821, 0.627, 10.382], [4.331, 7.598, 17.651], [5.628, 5.519, 11.778], [0.431, 9.402, 17.342], [3.465, 5.738, 12.255], [2.061, 6.271, 14.837], [5.287, 2.433, 15.597], [8.793, 9.853, 15.144], [10.326, 2.436, 15.469], [7.941, 3.801, 15.223], [9.324, 7.668, 17.224], [10.454, 10.884, 14.167], [5.947, 4.775, 13.783]]}, "notes_on_the_results": {"known_limit": "Where our DFT code holds a lanthanide's 4f shell in the core, it uses pslibrary's PAW files with an added f projector. That projector was set by agreement with VASP, so a repeat in VASP isn't wholly independent. "}, "run_times": ["melt and quench of 2 cells with the learned potential PET-MAD, 64 runs (164 atoms): 2,499 to 4,549 s each on 4 vCPUs (AMD EPYC, Intel Xeon).", "r²SCAN relaxation in our DFT code, 127 runs (164 atoms): 147 to 1,082 s each on 16 vCPUs (AMD EPYC, Intel Xeon).", "HSE06 single point in our DFT code, 4 runs (164 atoms): 562 to 1,181 s each on 16 vCPUs (AMD EPYC, Intel Xeon)."]}